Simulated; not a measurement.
{"formula": "SrSn(SO4)2", "space_group": "P-3", "property": "relaxed structure and formation energy", "method": {"name": "r²SCAN", "program": "dft", "known_error": "On oxides and halides in our tests, it missed measured formation enthalpies by 0.07 eV per atom and volumes by 1% on average. Its competing phases and elements may have used any of our builds. Put on one zero, their energies agreed within 0.13 meV per atom in nine of ten, but about one magnetic run in fifty ended in another state."}, "notes": ["A learned potential took the relaxation's first steps, and DFT finished it. No distortion of lower symmetry was looked for, except any that an order of spins or orbitals brings, so the crystal may be unstable against one.", "The values with spin–orbit coupling rest on a further run, with no atom moved. All the others leave it out.", "The hull is built from a list of measured and predicted phases of these elements, in the same method. Most of those were relaxed by a learned potential and then loosely by DFT, which in a few left the potential's cell as it was.", "A label such as O1 counts that element's sites, in the structure's order.", "Our list of phases has no other structure of this formula, so none was compared.", "The gap in r²SCAN is typically 20 to 30% too narrow, by our tests."], "values": {"formation_energy_eV_per_atom": -1.861, "energy_above_hull_meV_per_atom": 105, "cohesive_energy_eV_per_atom": 4.67, "band_gap_eV": 3.99, "gap_is_direct": false, "least_direct_gap_eV": 4.1, "density_g_per_cm3": 3.55, "volume_Å3_per_atom": 15.51, "magnetic_order": "none", "formation_energy_with_spin_orbit_eV_per_atom": -1.858, "band_gap_with_spin_orbit_eV": 3.95, "least_direct_gap_with_spin_orbit_eV": 4.05, "dimensions_of_bonding": 3, "is_polar": false, "nearest_neighbours_Å": {"S–O": 1.47, "Sn–O": 2.47, "Sr–O": 2.66}, "neighbours": {"Sr": "12 O (6 at 2.66 and 6 at 3.03 Å)", "Sn": "6 O at 2.47 Å", "S": "4 O (1 at 1.47 and 3 at 1.49 Å)", "O1": "1 S at 1.47 Å and 3 Sr at 3.03 Å", "O2": "1 S at 1.49 Å, 1 Sn at 2.47 Å and 1 Sr at 2.66 Å"}, "shortest_distances_of_other_pairs_Å": {"Sr–Sn": 3.91}, "lowest_mixture_of_other_formulas": [{"formula": "SrSO4", "space_group": "P2_1/c", "share_of_atoms": 0.5, "formation_energy_eV_per_atom": -2.424, "structure_is_by_analogy": true}, {"formula": "Sn(SO4)2", "space_group": "Pbca", "share_of_atoms": 0.306, "formation_energy_eV_per_atom": -1.45, "structure_is_from": "the Materials Project"}, {"formula": "SnO2", "space_group": "P4_2/mnm", "share_of_atoms": 0.167, "formation_energy_eV_per_atom": -1.869, "structure_is_from": "the Materials Project"}, {"formula": "S", "share_of_atoms": 0.028}], "energy_above_that_mixture_meV_per_atom": 105}, "structure": {"cell": {"a": 5.243, "c": 7.817}, "sites": [["Sr", "1a", 0, 0, 0], ["Sn", "1b", 0, 0, 0.5], ["S", "2d", "1/3", "2/3", 0.2033], ["O", "2d", "1/3", "2/3", 0.0151], ["O", "6g", 0.1398, 0.3615, 0.2661]], "relaxed_in": "r²SCAN", "before_relaxation": {"source": "a calculated one from the Alexandria database", "space_group": "P-3", "cell": {"a": 5.36, "c": 7.847}, "sites": [["Sr", "1a", 0, 0, 0], ["Sn", "1b", 0, 0, 0.5], ["S", "2d", "1/3", "2/3", 0.2037], ["O", "2d", "1/3", "2/3", 0.0151], ["O", "6g", 0.1718, 0.3623, 0.2667]]}}, "notes_on_the_results": {"notes": ["Through its 12 O, Sr shares faces with 2 Sn, and edges with 6 Sr and 6 S. Through its 6 O, Sn shares faces with 2 Sr, and corners with 6 S. Through its 4 O, S shares edges with 3 Sr, and corners with 3 Sn.", "The formation energy is relative to fcc Sr (ferromagnetic in r²SCAN, unlike the real metal; the moments lower that metal by about 8 meV per Sr atom), grey Sn, orthorhombic S₈ and O₂ molecules.", "The SrSO₄ in the mixture lies 2 meV per atom below a measured form, which is in space group Pnma (COD 9004483).", "No moments survive from a start with parallel spins.", "The band gap is indirect, from a point near k = (0.33, 0.33, 0.49) to M. The least direct gap lies at M. Here k is in the reciprocal axes of the conventional cell."]}, "run_times": {"relaxation_and_ground_state": ["The learned potential PET-MAD, first guess at the structure, which DFT may not use (12 atoms): 15 s on 4 vCPUs (AMD EPYC).", "r²SCAN single point, 3 runs (12 atoms): from 8 s (36 k-points) to 12 s (192 k-points) on 4 vCPUs (AMD EPYC), summing to 30 s.", "r²SCAN relaxation (12 atoms, 48 k-points, 10 steps): 22 s on 4 vCPUs (AMD EPYC).", "r²SCAN single point with band energies, 3 runs (12 atoms, 48 k-points): from 11 s (bands at 51 k-points) to 16 s (bands at 69 k-points) on 4 vCPUs (AMD EPYC), summing to 41 s.", "r²SCAN+SOC single point with band energies (12 atoms, 36 k-points, bands at 11 k-points): 9 s on 16 vCPUs (AMD EPYC).", "Together these used 9.6 vCPU-minutes."]}}